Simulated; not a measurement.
{"formula": "Er6Ni2Sn", "space_group": "Immm", "property": "Mössbauer parameters", "of": {"nucleus": "119Sn"}, "method": {"name": "r²SCAN", "program": "our DFT code", "known_error": "In our tests its isomer shifts missed 27 measured ones by 0.12 mm/s on average, and its splittings were typically a quarter off, and too large for tin(II)."}, "notes": ["The parameters are for atoms at rest. Velocities are for the γ ray of 23.87 keV. The splitting has the sign of eQVzz, for the excited level's tabulated quadrupole moment Q of −132 mb (Stone, IAEA, INDC(NDS)-0833, 2021). A site's number counts its element's sites in the structure's order.", "The isomer shift is against CaSnO₃ or SnO₂, from the density at the nucleus by a straight line that is fitted to the measured shifts of 27 sites. How well it ranks similar crystals hasn't been tested. Any hyperfine field from the 4f moments of Er is left out.", "Spin–orbit coupling is left out, which can move the gradients at and beside Sn. In our tests it moved some heavy elements' by next to nothing, and Bi's in Bi₂Se₃ by over half.", "The remaining notes are on the crystal's structure and ground state.", "Er is calculated as trivalent, with its 4f electrons held in the core, so their moment and levels are left out. Its PAW file is pslibrary's, regenerated with an added f projector that was set by agreement with VASP.", "The ground state's values with spin–orbit coupling are our DFT code's without it, plus the changes that VASP finds in r²SCAN, since our DFT code can't add it with our PAW files that hold 4f electrons in the core."], "values": {"sites": {"Sn1": {"isomer_shift_mm_per_s": 1.65, "quadrupole_splitting_mm_per_s": -0.46, "Vzz_1e21_V_per_m2": 5.34, "asymmetry": 0.43, "Vzz_axis": "along b"}, "Sn2": {"isomer_shift_mm_per_s": 1.91, "quadrupole_splitting_mm_per_s": -0.49, "Vzz_1e21_V_per_m2": 5.59, "asymmetry": 0.55, "Vzz_axis": "along b (towards a neighbouring Ni)"}}, "mean_isomer_shift_mm_per_s": 1.78}, "structure": {"cell": {"a": 9.194, "b": 9.566, "c": 9.981}, "sites": [["Er", "8l", 0, 0.2932, 0.23], ["Er", "8m", 0.1913, 0, 0.1736], ["Er", "8n", 0.295, 0.3188, 0], ["Ni", "4g", 0, 0.1464, 0], ["Ni", "4i", 0, 0, 0.3744], ["Sn", "2b", 0, 0.5, 0.5], ["Sn", "2d", 0.5, 0, 0.5]], "relaxed_in": "r²SCAN", "starting_structure": "a calculated one from the Materials Project"}, "ground_state": {"method": "r²SCAN", "program": "our DFT code", "energy_above_hull_meV_per_atom": 32, "magnetic_order_without_4f_moments": "none"}, "notes_on_the_results": {"notes": ["By Löwdin's projections, Sn1's valence shell holds 1.35 s and 3.34 p electrons, of which the p orbital along the axis of Vzz holds 1.09 electrons, and the two across it 1.13 each on average; Sn2's valence shell holds 1.35 s and 3.18 p electrons, of which the p orbital along the axis of Vzz holds 1.01 electrons, and the two across it 1.08 each on average. These counts move charge from anions to cations, so they compare only between sites with like neighbours, and to about 0.03 electron. In our tests an imbalance of under 0.2 electron followed the gradient poorly. In a few test crystals an s electron was worth about +3.6 mm/s of shift, and a p electron −0.4."]}, "run_times": {"this_property": ["Our DFT code, r²SCAN single point with electric field gradients, 2 runs (18 atoms): 25 s (6×6×6 k-mesh) and 92 s (500 k-points) on 16 vCPUs.", "Our DFT code, r²SCAN single point (18 atoms, 6×6×6 k-mesh): 37 s on 16 vCPUs (AMD EPYC).", "Together these used 41 vCPU-minutes."]}}